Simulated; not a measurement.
{"formula": "PbSiF6", "space_group": "R-3m", "property": "band gap under pressure", "method": {"name": "r²SCAN, from cells of slightly less and more volume with the shape and atoms relaxed, at 0 K", "program": "dft", "known_error": "In our tests of r²SCAN on nine mostly stiff crystals without moments, the gap's dE/d ln V was on average 1.0 eV from the measured one and its dE/dP 7 meV per GPa, though a soft crystal's error per GPa can be many times that."}, "notes": ["The slopes leave out spin–orbit coupling, which can change them.", "The remaining notes are on the crystal's structure and ground state.", "Without spin–orbit coupling, the gap in r²SCAN of a halide of Tl or Pb is typically about 10% too narrow.", "With spin–orbit coupling a gap in r²SCAN is usually too narrow, so it needn't be nearer the real one than the gap without."], "caution": "Some of these results are doubtful; see the notes after them.", "structure": {"cell": {"a": 7.047, "c": 6.727}, "sites": [["Pb", "3a", 0, 0, 0], ["Si", "3b", 0, 0, 0.5], ["F", "18h", 0.1119, 0.8881, 0.649]], "relaxed_in": "r²SCAN", "starting_structure": "a calculated one, made by putting other elements into a structure from the Materials Project or the Crystallography Open Database and relaxing it with the learned potential PET-OMat"}, "values": {"gap_slope_with_pressure_meV_per_GPa": null, "gap_slope_with_log_volume_eV": null, "least_direct_gap_slope_with_log_volume_eV": -2.57, "hydrostatic_bulk_modulus_GPa": 72.9}, "ground_state": {"method": "r²SCAN", "program": "dft", "energy_above_hull_meV_per_atom": 0, "band_gap_eV": 6.69, "band_gap_with_spin_orbit_eV": 5.86, "magnetic_order": "none"}, "notes_on_the_results": {"notes": ["With 2% less and more volume (steps of 0.02 in ln V), and the shape and atoms relaxed, the pressure changes by +1.55 and −1.37 GPa, which is a bulk modulus of 72.9 GPa. Each 1% of volume changes a by 0.38% and c by 0.24%.", "The r²SCAN gap changes by +45 meV when squeezed and by −79 meV when stretched. Those make no single slope, as the top of the valence bands moves to another k-point when stretched. The squeezed side alone gives a dE/d ln V of −2.25 eV and the stretched side −3.94, and neither counts as a result.", "The least direct gap changes by +49 meV when squeezed and by −54 meV when stretched, so its dE/d ln V is −2.57 eV and its dE/dP is 35.2 meV per GPa."]}, "run_times": {"this_property": ["r²SCAN relaxation in a fixed cell, 7 runs (8 atoms, 432 k-points): from 12 s (1 step) to 21 s (4 steps) on 4 vCPUs (Intel Xeon), summing to 1.9 min.", "r²SCAN single point with band energies, 3 runs (8 atoms, 100 k-points): from 5 s (bands at 52 k-points) to 9 s (bands at 40 k-points) on 4 vCPUs (Intel Xeon), summing to 20 s.", "Together these used 8.8 vCPU-minutes."]}}